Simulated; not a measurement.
{"property": "core-level binding energies and their shifts (XPS)", "surface": "AlN(10-10), with one NH₂ on each top Al and one H on each top N", "species": "MoO2Cl2 (dichlorodioxomolybdenum), adsorbed whole. Its Mo is bonded to 2 N of the surface. It accepts 1 hydrogen bond.", "structure_from": "r²SCAN+rVV10 in our DFT code relaxed it, after a search with a learned potential. It's the lowest structure found in which the adsorbate stays whole, and its reactions, which may lead lower, weren't searched for. In that functional it lies at -1.63 eV from the clean slab and the free adsorbate.", "series": ["Core levels after adsorption of MoO2Cl2 on AlN(10-10), changing how the surface is ended"], "slab": "The slab was cut from the bulk crystal, with 4 bilayers and the same ending on its back. That and the lowest 2 bilayers are held. The best arrangements from annealing with the learned potential PET-MAD-S were at most 0.01 eV lower in DFT. Here its cell has 48 Al, 60 N, 36 H, Mo, 2 O and 2 Cl in all, on 0.93 nm², which makes 1.08 of the added species per nm².", "definition": "A binding energy is the energy that takes one electron out of that atom's core shell, with the other electrons relaxed and the nuclei held, as in the main line of an X-ray photoelectron spectrum (XPS). It counts from the clean face's vacuum level, with the substrate's own lines held where they are on the clean face, as spectra are aligned in practice. A measured spectrum counts from the sample's Fermi level, and so lies several eV lower, so it's the distances between the lines here, the substrate's included, that compare with one. A shift is this line less the other, so that a positive one is a higher binding energy. Its initial-state part is the change in the depth of the shell's Kohn–Sham level without a hole, and its final-state part is the rest, which is negative where the hole is better screened. Satellites, multiplets and vibrations are left out.", "method": "Plane-wave PAW DFT in VASP 6.6.1, in r²SCAN, HSE06 and PBEsol, all on that one structure, with a cutoff of 450 eV, real-space projectors, Gaussian smearing of 0.05 eV, the Γ point, and the Coulomb kernel cut off across the vacuum. The PAW files are Al_GW, N_GW, H, Mo_sv, O and Cl_GW. Each energy is the difference of two self-consistent total energies, with and without the hole (ΔSCF). The hole is spherical and has no spin, and the rest of the core is frozen. The runs have no spin. The electron leaves the slab. Our own classical correction turns the thin slab, with a hole in every cell, into a thick solid with one hole. It treats the hole as a charge in a layered dielectric (after Komsa and Pasquarello, Phys. Rev. Lett. 110, 095505, 2013), whose permittivity is the slab's own answer to a field in r²SCAN. With a hole the bands' fillings are held, with few or no empty bands, so VASP's warnings of too few bands and of their order are expected. The energy is minimised until a step gains under 3 meV, or for at most 16 steps (twice, if those still gain over 30), in PBEsol from the ground state's orbitals, and then in each other functional from the last one's. That aims at the state which grows out of the ground state, though where the hole pulls an empty level down, electrons can drift into it. Charges are Bader's, from critic2, and count the hole's own. They're only a rough guide to a shift, since a hole makes its atom's basin swell, and the border between two atoms of one element moves easily. So a species' gain of Bader electrons overstates what the hole draws from the slab, most of all where its atom is bonded to the surface. A bond here is a distance within about 0.4 Å of the sum of two covalent radii.", "scale": "", "known_errors": "Our lab check was on OH, water and small molecules on oxides, half of them on TiO₂. r²SCAN missed 14 measured shifts between two lines of one element in one sample by 0.30 eV on average, or 11% of their mean size (HSE06 by 0.31 eV and PBEsol by 0.29 eV), and by 1.1 at most, and had the right sign in 14 of the 14 of 0.2 eV or more. It missed 4 distances between lines of unlike elements by 0.34 eV on average, or 0.16% (HSE06 by 0.26 eV and PBEsol by 0.53 eV), and by 0.5 at most. That met our own marks. It had no case like this one, with such a species on this sort of substrate, so these values' errors may be larger. A transition metal's own line in a compound is less sure: r²SCAN missed 6 measured shifts of Ti, Cr, Fe and Co between gases by 0.45 eV on average, or 18% (HSE06 by 0.30 eV). The scale of Mo and Al is set in a metallic crystal, and carries over to other materials less well. On such scales r²SCAN's binding energies of gases were off from measurements by -0.1 to +0.1 eV for Sn, -1.2 to -0.3 eV for Ti, -1.1 to -0.3 eV for Cr, +0.3 to +0.4 eV for Fe and +0.2 to +0.9 eV for Co (at most 0.3%), and no other element was tested. A distance between such a line and another element's has that error too, and shifts between like compounds should be surer. On the molecules by which we chose the PAW files, r²SCAN's shifts differed on average from those of all-electron PySCF, whose whole core relaxes, by 0.17 eV for Mo (3%; 4 molecules; 0.04 eV in the final-state part alone), 0.09 eV for Cl (3%; 7 molecules; 0.03 eV in the final-state part alone), 0.03 eV for O (2%; 8 molecules; 0.05 eV in the final-state part alone), 0.04 eV for N (1%; 8 molecules; 0.02 eV in the final-state part alone) and 0.15 eV for Al (6%; 6 molecules; 0.09 eV in the final-state part alone). In tests on a few insulators and semiconductors, a line moved by 0.03 eV on average and 0.16 at most with the holes twice as far apart, at the same coverage (21 holes, in PBEsol); by 0.03 eV on average and 0.10 at most with a thicker slab (9 holes, in PBEsol); by 0.01 eV on average and 0.08 at most with a finer k-mesh (15 holes, in PBEsol); by 0.03 eV on average and 0.13 at most with a cutoff of 600 eV and exact projectors (9 holes, in r²SCAN). Between our thin slabs of one compound, the distance of the substrate's own lines from each other varies by up to about 0.4 eV (0.7 in SrTiO₃). No shift of a surface species from a free molecule was checked against measurements, and such a one also has the error of the face's vacuum level. The lines are for this coverage, and include the field of the species in the other cells. In three PBEsol tests outside metals, a quarter of the coverage moved a line by 0.14 to 0.37 eV, or 14 to 27% of the species' change to the vacuum level. A line also depends on its structure: bonds 0.02 Å shorter moved one molecule's Hf 4f by 0.22 eV.", "substrate": {"about": "Its own lines are of a hole on one atom near the clean slab's middle, which is only 6 Å under its outermost atoms, moved by their initial-state shifts to the mean of that element's atoms there.", "binding_energy_eV": {"Al 2p3/2": {"r²SCAN": 77.44, "HSE06": 77.36, "PBEsol": 77.21}, "N 1s": {"r²SCAN": 400.87, "HSE06": 400.94, "PBEsol": 400.94}}, "electronic_permittivity_in_the_slab's_middle_in_r²SCAN": 4.1, "change_of_the_vacuum_level_from_the_clean_face's_in_r²SCAN_eV": 1.98}, "lines": [{"line": "Mo 3d5/2", "atom": "Mo1", "which_is": "Mo in MoO2Cl2, bonded to 2 O and 2 Cl, and to 2 N of the surface", "atoms_like_it_with_itself": 1, "bond_lengths_ang": {"O": [1.68, 1.72], "Cl": [2.31, 2.54], "surface N": [2.22, 2.41]}, "height_over_the_clean_face's_outermost_heavy_atom_ang": 1.6, "doubt": "Its energy was slow to settle, probably as electrons drifted into a level that the hole pulls down. So every functional's value may include some or all of that transfer, and a measured line may be split, or lie higher. The functionals differ by over 1 eV, which is far more than usual.", "binding_energy_eV": {"r²SCAN": 236.13, "HSE06": 236.86, "PBEsol": 235.59}, "shifts": [{"from": "free MoO2Cl2's Mo bonded to 2 O and 2 Cl", "eV": {"r²SCAN": -3.49, "HSE06": -3.41, "PBEsol": -3.55}, "initial-state_part_in_r²SCAN_eV": -1.8, "final-state_part_in_r²SCAN_eV": -1.69}], "in_r²SCAN": {"bader_charge_without_and_with_the_hole_e": [2.53, 2.19], "species'_gain_of_bader_electrons_with_the_hole": 0.45, "correction_for_the_hole's_images_already_included_eV": 4.17}}, {"line": "Cl 2p3/2", "atom": "Cl2", "which_is": "Cl in MoO2Cl2, bonded to Mo", "atoms_like_it_with_itself": 1, "bond_lengths_ang": {"Mo": [2.54]}, "height_over_the_clean_face's_outermost_heavy_atom_ang": 1.6, "binding_energy_eV": {"r²SCAN": 202.04, "HSE06": 202.04, "PBEsol": 202.07}, "shifts": [{"from": "free MoO2Cl2's Cl bonded to Mo", "eV": {"r²SCAN": -4.5, "HSE06": -4.55, "PBEsol": -4.49}, "initial-state_part_in_r²SCAN_eV": -3.31, "final-state_part_in_r²SCAN_eV": -1.19}], "in_r²SCAN": {"bader_charge_without_and_with_the_hole_e": [-0.67, 0.03], "species'_gain_of_bader_electrons_with_the_hole": 0.15, "correction_for_the_hole's_images_already_included_eV": 4.19}}, {"line": "Cl 2p3/2", "atom": "Cl3", "which_is": "Cl in MoO2Cl2, bonded to Mo", "atoms_like_it_with_itself": 1, "bond_lengths_ang": {"Mo": [2.31]}, "height_over_the_clean_face's_outermost_heavy_atom_ang": 3.0, "binding_energy_eV": {"r²SCAN": 202.67, "HSE06": 202.68, "PBEsol": 202.68}, "shifts": [{"from": "free MoO2Cl2's Cl bonded to Mo", "eV": {"r²SCAN": -3.88, "HSE06": -3.91, "PBEsol": -3.89}, "initial-state_part_in_r²SCAN_eV": -2.68, "final-state_part_in_r²SCAN_eV": -1.2}], "in_r²SCAN": {"bader_charge_without_and_with_the_hole_e": [-0.53, 0.11], "species'_gain_of_bader_electrons_with_the_hole": 0.22, "correction_for_the_hole's_images_already_included_eV": 4.36}}, {"line": "O 1s", "atom": "O4", "which_is": "O in MoO2Cl2, bonded to Mo", "atoms_like_it_with_itself": 2, "bond_lengths_ang": {"Mo": [1.72]}, "hydrogen_bonds": ["accepted from N, 2.09 Å from the H"], "height_over_the_clean_face's_outermost_heavy_atom_ang": 0.8, "doubt": "Its energy was slow to settle, probably as electrons drifted into a level that the hole pulls down. So every functional's value may include some or all of that transfer, and a measured line may be split, or lie higher. ", "binding_energy_eV": {"r²SCAN": 534.73, "HSE06": 534.75, "PBEsol": 534.77}, "shifts": [{"from": "free MoO2Cl2's O bonded to Mo", "eV": {"r²SCAN": -3.66, "HSE06": -3.69, "PBEsol": -3.69}, "initial-state_part_in_r²SCAN_eV": -2.26, "final-state_part_in_r²SCAN_eV": -1.4}], "in_r²SCAN": {"bader_charge_without_and_with_the_hole_e": [-0.89, -0.6], "species'_gain_of_bader_electrons_with_the_hole": 0.24, "range_of_the_like_atoms'_initial-state_shifts_from_this_one_eV": [0.0, 0.1], "correction_for_the_hole's_images_already_included_eV": 4.19}}, {"line": "N 1s", "atom": "N5", "which_is": "surface N bonded to 2 H and Al, and to Mo of the species", "atoms_like_it_with_itself": 1, "bond_lengths_ang": {"H": [1.02, 1.02], "Al": [1.86], "species Mo": [2.41]}, "height_over_the_clean_face's_outermost_heavy_atom_ang": 0.1, "binding_energy_eV": {"r²SCAN": 402.21, "HSE06": 402.26, "PBEsol": 402.17}, "shifts": [{"from": "the substrate's own line", "eV": {"r²SCAN": 1.34, "HSE06": 1.32, "PBEsol": 1.23}, "initial-state_part_in_r²SCAN_eV": 0.47, "final-state_part_in_r²SCAN_eV": 0.87}], "in_r²SCAN": {"bader_charge_without_and_with_the_hole_e": [-1.56, -1.42], "correction_for_the_hole's_images_already_included_eV": 4.01}}, {"line": "N 1s", "atom": "N6", "which_is": "surface N bonded to 2 H and Al, and to Mo of the species", "atoms_like_it_with_itself": 1, "bond_lengths_ang": {"H": [1.02, 1.03], "Al": [1.88], "species Mo": [2.22]}, "hydrogen_bonds": ["donated to N, 2.22 Å from the H"], "height_over_the_clean_face's_outermost_heavy_atom_ang": 0.0, "binding_energy_eV": {"r²SCAN": 402.66, "HSE06": 402.73, "PBEsol": 402.62}, "shifts": [{"from": "the substrate's own line", "eV": {"r²SCAN": 1.8, "HSE06": 1.79, "PBEsol": 1.68}, "initial-state_part_in_r²SCAN_eV": 1.11, "final-state_part_in_r²SCAN_eV": 0.69}], "in_r²SCAN": {"bader_charge_without_and_with_the_hole_e": [-1.53, -1.41], "correction_for_the_hole's_images_already_included_eV": 4.02}}], "agreement_of_the_functionals": {"shifts_whose_sign_they_agree_on": 6, "shifts_whose_sign_they_disagree_on": 0, "their_mean_span": "0.08 eV, or 3% of the shifts' mean size"}, "clean_face's_top_atoms'_binding_energies_in_r²SCAN_eV": ["N bonded to 2 H and Al, 0.0 Å deep: 401.86", "N bonded to H and 3 Al, 1.8 Å deep: 401.85", "N bonded to 4 Al, 2.7 Å deep: 400.91"], "structure": {"about": "In Å, with z along the outward normal. The atoms with lines are numbered, and the rest of the species and the slab's nearest atoms follow.", "cell_ang": [[10.556, 0.0, 0.0], [-4.685, 8.773, 0.0], [0.0, 0.0, 27.0]], "atoms": ["Mo1 0.00 0.00 0.00", "Cl2 -1.19 2.25 -0.01", "Cl3 1.62 0.82 1.44", "O4 0.77 -1.31 -0.80", "N5 1.29 1.35 -1.53", "N6 -1.58 -0.19 -1.55", "O -1.05 -0.71 1.11", "H -2.28 0.40 -1.09", "H 1.20 2.21 -1.00", "H 2.21 1.00 -1.29", "H -1.95 -1.14 -1.42", "Al 1.11 1.73 -3.34", "Al -1.62 0.26 -3.37", "H -0.23 -2.17 -2.44", "H 2.35 -0.80 -2.43", "H 0.80 -3.67 -0.89", "H 3.51 2.49 -0.87", "H -4.02 -1.19 -0.79", "H 1.30 -5.22 -1.02", "H -2.59 2.23 -2.45", "H 0.03 3.76 -2.49", "N -4.06 -1.81 -1.59", "N -2.50 1.93 -3.42", "N 0.22 3.39 -3.43", "H 3.05 -3.82 -1.20", "N -0.17 -2.46 -3.42", "N -2.72 -0.98 -4.25", "N 0.02 0.47 -4.24", "N 2.75 1.94 -4.24", "N 4.21 2.58 -1.60", "N 2.57 -1.00 -3.41"]}, "run_times": ["the ground state of a slab in VASP, in PBEsol and then r²SCAN and then HSE06, with its answer to a field (149 atoms): 927 s on 16 vCPUs (AMD EPYC).", "a core hole of a slab in VASP, in PBEsol and then r²SCAN and then HSE06, 6 runs (149 atoms): 619 to 881 s each on 16 vCPUs (AMD EPYC, Intel Xeon)."]}